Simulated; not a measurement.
{"formula": "NaNi(CO3)2", "space_group": "R-3", "property": "Bader charges", "method": {"name": "r²SCAN+U (U = 2.4 eV on Ni), with Bader's analysis of the density", "program": "our DFT code", "known_error": "In our tests on over 100 crystals, our DFT code's and VASP's mean charges of an element differed by 0.01 e in the median, and by about 0.3 e at most, in perchlorates, where our DFT code's match a calculation with all the electrons."}, "notes": ["A Bader charge is not an oxidation state: in a salt it's usually smaller, and in an alloy it also counts how the atoms share the space.", "Our own script averages the atoms' charges, and gives any maximum of the density on a bond between two like atoms of a non-metal or metalloid to those atoms.", "Electrons between the atoms, as in an electride, count as an atom's unless the density has a maximum there.", "The remaining notes are on the crystal's structure and ground state.", "r²SCAN+U can choose the wrong magnetic order, or give one to a crystal that really has none."], "caution": "The crystal's structure or ground state is in some doubt; see the notes after the results.", "structure": {"cell": {"a": 4.698, "c": 16.136}, "sites": [["Na", "3a", 0, 0, 0], ["Ni", "3b", 0, 0, 0.5], ["C", "6c", 0, 0, 0.2379], ["O", "18f", 0.0247, 0.2835, 0.2391]], "relaxed_in": "r²SCAN+U (U = 2.4 eV on Ni)", "starting_structure": "a calculated one from the Alexandria database"}, "values": {"mean_charges_e": {"Na": 0.9, "Ni": 1.49, "C": 2.41, "O": -1.2}, "mean_basin_volumes_Å3": {"Na": 8.1, "Ni": 8.3, "C": 3.0, "O": 13.4}}, "ground_state": {"method": "r²SCAN+U", "program": "our DFT code", "energy_above_hull_meV_per_atom": 36, "magnetic_order": "ferromagnetic", "kind_of_order_is_decided_in_this_method": false}, "notes_on_the_results": {"notes": ["The remaining notes are on the crystal's structure and ground state.", "The magnetic order is undecided, since the lowest states are too close to rank with confidence.", "The crystal comes out as a metal with its U, which suits insulators: a U favours moments, and an order of charges or orbitals that would open a gap can be missed."]}, "run_times": {"this_property": ["Our DFT code, r²SCAN+U single point with Bader charges (10 atoms, 1,024 k-points, spin-polarised): 32 s on 16 vCPUs (Intel Xeon)."]}}